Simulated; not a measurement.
{"formula": "B5H9", "space_group": "I4mm", "property": "Bader charges", "method": {"name": "r²SCAN+rVV10, with Bader's analysis of the density", "program": "our DFT code", "known_error": "In our tests on over 100 crystals, our DFT code's and VASP's mean charges of an element differed by 0.01 e in the median, and by about 0.3 e at most, in perchlorates, where our DFT code's match a calculation with all the electrons."}, "notes": ["Sites are numbered by element in the order of the structure's list, and are given only where an element's atoms differ by 0.05 e or more.", "A Bader charge is not an oxidation state: in a salt it's usually smaller, and in an alloy it also counts how the atoms share the space.", "Our own script averages the atoms' charges, and gives any maximum of the density on a bond between two like atoms of a non-metal or metalloid to those atoms.", "The remaining notes are on the crystal's structure and ground state.", "In a crystal of molecules, the gap in r²SCAN+rVV10 was typically 35 to 45% narrower than by G₀W₀ in our tests."], "structure": {"cell": {"a": 7.02, "c": 5.179}, "sites": [["B", "2a", 0, 0, 0], ["B", "8d", 0.1799, 0, 0.2167], ["H", "2a", 0, 0, 0.7717], ["H", "8c", 0.1359, 0.1359, 0.3901], ["H", "8d", 0.3472, 0, 0.1902]], "relaxed_in": "r²SCAN+rVV10", "starting_structure": "a measured one from the Crystallography Open Database"}, "values": {"mean_charges_e": {"B": 1.08, "H": -0.6}, "charges_of_unlike_sites_e": {"B1": 0.77, "B2": 1.15}, "mean_basin_volumes_Å3": {"B": 6.4, "H": 10.6}}, "ground_state": {"method": "r²SCAN+rVV10", "program": "our DFT code", "energy_above_hull_meV_per_atom": 33, "magnetic_order": "none"}, "notes_on_the_results": {"notes": ["The remaining notes are on the crystal's structure and ground state.", "Its volume ends 7% smaller than in the measured structure from which it began. The calculation leaves out thermal and zero-point expansion."]}, "run_times": {"this_property": ["Our DFT code, r²SCAN+rVV10 single point with Bader charges (14 atoms, 7×7×7 k-mesh): 33 s on 4 vCPUs (AMD EPYC)."]}}